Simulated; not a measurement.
{"title": "Diffusion of Rh through NiSi, by Si vacancies", "series": ["Guests in NiSi, on the Si site", "Rh in silicides, on a non-metal's site"], "method": "Plane-wave PAW DFT in our DFT code, in a neutral periodic cell of the ideal crystal, of fixed size, at 0 K, with no zero-point energy or spin–orbit coupling. The learned potential PET-MAD-S 1.6 proposed starting structures, and gives none of the values. r²SCAN relaxed them with quicker settings: a 2×2×2 k-mesh, a smearing of 0.2 eV, coarser grids, larger cores for a host's late metals, and plane waves that fade out around 390 eV. r²SCAN's energies are single points at those structures, on a 6×6×6 mesh (interpolated from a coarser one) with that cutoff at 510 eV and a search for lower electronic and magnetic states, and are extrapolated from a smearing of 0.1 eV to none. PBEsol, RPBE and optB86b-vdW gave single points on the coarse mesh, with spin only where r²SCAN has moments and with those structures stretched to each one's own lattice, and take r²SCAN's correction for the mesh.", "search": "The potential found 40 forms and tried 155 paths between them. r²SCAN then made 30 relaxations, screened the saddles that could matter by single points, and made 26 climbing-image elastic bands, from bent starts. No saddle's vibrations were calculated. The search allows one vacancy, within 4.8 Å of the guest, and at most one host atom on a wrong site, so it leaves out clusters of vacancies. This is diffusion through the perfect lattice, while in a real film grain boundaries are often much faster.", "definitions": "The migration barrier is the highest saddle of the lowest path found on which the guest can travel without end, over the defect's lowest form. The pair has to travel as a whole, so the vacancy must also get round the guest, or leave it and come back. A binding energy is positive where the two attract. The activation energies are the highest saddle over the lone guest on its site, with and without the cost of making the vacancy, and hold at low temperature while few guests are paired. But where a vacancy costs less than the binding energy, most guests on these sites are paired in equilibrium, so the one with equilibrium vacancies counts from the pair, and equals the migration barrier. Clusters aren't allowed for. A guest that prefers another sort of site has to pay that difference too. A removed host atom goes to a reservoir at either of two limits. Each is where the host meets that pure element (face-centred cubic Ni; diamond-cubic Si) or, if that comes first, where the other element's vacancies cost nothing. Each method has its own limits, which are named as in r²SCAN. These are outer bounds, which ignore antisites, the host's other compounds and any that the guest would form. A relaxation volume is by how much the defect would swell the crystal at a fixed shape (which the bulk modulus also assumes), and directions are on the conventional cell's three axes.", "known_errors": "Against measurements, the main method's activation energies with equilibrium vacancies, taken at a pure element's chemical potential or midway between the two and not at these records' narrower limits, were 51% off on average (2.25 eV, and at worst 101% too high, for Mo in MoSi₂) for 10 cases in TiC, ZrC, NbC, NiAl, MoSi₂, TiSi₂, CoSi₂ and TiN, and 9 were too high. That misses our mark for the values. The other functionals erred alike. The cell's size and the search's limits explain a part. The rest, which wasn't tested, is probably that real samples are off stoichiometry, and diffuse by clusters of defects or along boundaries. So diffusion in a real film may be many decades faster. The barrier wasn't checked apart from the other terms. In tests, a final mesh 1.6 times as dense moved 9 barriers by 0.01 eV on average (0.4% of their size, and 0.03 eV at most), and 21 vacancies' formation energies by 0.03 eV on average (1.4% of their size, and 0.13 eV at most). Cells of twice the size moved 14 barriers by 0.09 eV on average (3.0% of their size, and 0.39 eV at most), and 12 vacancies' formation energies by 0.07 eV on average (2.3% of their size, and 0.29 eV at most). VASP in our DFT code's place moved 7 barriers by 0.01 eV on average (0.3% of their size, and 0.02 eV at most), and 4 vacancies' formation energies by 0.01 eV on average (0.3% of their size, and 0.02 eV at most). The search can miss a lower path or form. Of 53 routes that a test searched again, twice as hard and with other potentials, 4 ended with a saddle or a resting form over 0.1 eV lower, and 2 with one that much higher, by up to 23% of the barrier. Binding energies are less sure in proportion. The denser mesh moved 7 of them by 0.03 eV on average (9% of their size, and 0.06 eV at most), and the larger cells moved 10 by 0.04 eV (10%, and 0.14 eV at most).", "doubts": ["Some of these results are doubtful; see the notes after them."], "host": {"name": "NiSi", "structure": "MnP type", "space_group": "Pnma (62)", "r²SCAN lattice constants, Å": [5.113, 3.343, 5.57], "r²SCAN bulk modulus, GPa": 182, "supercell": "96 sites, at least 11.14 Å from their images", "formation energy, eV per atom": {"r²SCAN": -0.47, "PBEsol": -0.59, "RPBE": -0.46, "optB86b-vdW": -0.49}, "r²SCAN mean Bader charges, e": {"Ni": -0.53, "Si": 0.53}, "r²SCAN chemical potentials, in eV from the pure elements'": {"Ni-rich": {"Ni": 0.0, "Si": -0.95}, "Si-rich": {"Ni": -0.95, "Si": 0.0}}}, "values": {"migration barrier, eV": {"r²SCAN": 1.38, "PBEsol": 1.12, "RPBE": 1.26, "optB86b-vdW": 1.17}, "vacancy's formation energy, eV": {"against pure Si": {"r²SCAN": 1.65, "PBEsol": 2.08, "RPBE": 1.49, "optB86b-vdW": 1.74}, "Ni-rich": {"r²SCAN": 0.7, "PBEsol": 0.9, "RPBE": 0.56}, "Si-rich": {"r²SCAN": 1.65, "PBEsol": 2.08, "RPBE": 1.49, "optB86b-vdW": 1.74}}, "activation energy with equilibrium vacancies, eV": {"Ni-rich": {"PBEsol": 1.45, "RPBE": 1.27, "optB86b-vdW": 1.39}, "Si-rich": {"PBEsol": 2.63, "RPBE": 2.2, "optB86b-vdW": 2.37}}, "r²SCAN binding energy of a pair 4.51 Å apart, partly with the quicker settings, eV": -0.23, "the path's highest hop that moves the guest": {"in which": "the guest moves 1.62 Å and an atom of Si moves 1.22 Å", "its top over the lowest pair, eV": {"r²SCAN": 1.25, "PBEsol": 0.98, "RPBE": 1.11, "optB86b-vdW": 1.01}}, "directions": "That barrier is for travel along [0 1 0] or any equivalent. A vacancy that goes further than 4.8 Å from the guest wasn't tried, and might open more directions at that barrier.", "migration barrier in all three dimensions (an upper bound), eV": {"r²SCAN": 1.66, "PBEsol": 1.67, "RPBE": 1.56, "optB86b-vdW": 1.62}}, "rates": {"about": "Each is log₁₀ of a rate in s⁻¹, as ν exp(−E/kT) with that functional's energy. ν is 3.9 THz, the frequency in a sine-shaped well of the limiting hop's r²SCAN height, length and mass. That leaves out the entropy and the number of equivalent hops, which can add two or more decades, and an error of 0.1 eV is 0.75 decades at 400 °C.", "one pair's passages over the highest saddle": {"100 °C": {"r²SCAN": -6.1, "PBEsol": -2.5, "RPBE": -4.4, "optB86b-vdW": -3.2}, "400 °C": {"r²SCAN": 2.2, "PBEsol": 4.2, "RPBE": 3.2, "optB86b-vdW": 3.8}, "800 °C": {"r²SCAN": 6.1, "PBEsol": 7.3, "RPBE": 6.7, "optB86b-vdW": 7.1}}}, "the lowest form, in r²SCAN": {"form": "The guest is on a site of Ni, 0.08 Å from its centre. Empty or shared site: Si (2.4 Å from the guest). An atom of Ni (3.1 Å from the guest) stands on a site of Si.", "guest's nearest atoms' distances, Å": {"Si": [2.3, 2.33, 2.36, 2.38, 2.42], "Ni": [2.69, 2.71, 2.74, 2.8]}, "guest's Bader charge, e": -1.18, "guest's Bader volume, Å³": 18.4, "guest's moment, μB": 0.02, "relaxation volume, Å³": -2.9, "atoms around the guest (x y z from it, Å)": "Si -1.64 0.05 1.61; Si -0.99 -1.65 -1.32; Si -0.94 1.74 -1.28; Si 1.59 -1.67 0.59; Si 0.87 0.04 -2.25; Ni 2.58 -0.02 -0.75; Ni -2.61 0.06 -0.71; Ni -0.19 -1.88 1.99; Ni -0.16 1.96 1.98; Ni 0.70 0.06 3.04; Ni -0.06 -3.36 -0.10; Ni -0.07 3.48 -0.10"}, "the highest saddle, in r²SCAN": {"on a hop in which": "an atom of Ni moves 1.66 Å and an atom of Si moves 1.2 Å", "guest's nearest atoms' distances, Å": {"Ni": [2.48, 2.5, 2.53, 2.53, 2.54, 2.79, 3.09], "Si": [2.54, 2.55, 2.75, 2.76, 2.98, 3.0]}, "guest's Bader charge, e": -0.38, "guest's Bader volume, Å³": 15.7, "guest's moment, μB": 0.0, "relaxation volume, Å³": -6.5, "atoms around the guest (x y z from it, Å)": "Ni 1.38 -1.75 -1.08; Ni -0.86 -2.35 0.02; Ni 1.21 2.00 -0.97; Ni -1.57 0.20 1.98; Ni -1.57 1.99 -0.15; Si 1.68 -1.53 1.13; Si -2.26 0.06 -1.18; Si -0.52 -1.58 -2.19; Si 1.83 1.67 1.22; Ni 0.98 0.11 2.61; Si 2.65 0.14 -1.37; Si -0.60 1.84 -2.29; Ni 1.00 0.18 -2.91; Si -2.86 -1.59 1.15; Si 0.13 3.45 0.44"}, "path": {"about": "Energies here are r²SCAN's with the quicker settings, over form A, which is the lowest with the final ones. These hops can be repeated without end, and each round advances the guest by 1.67 Å along [0 1 0] on average.", "forms": {"A": {"energy, eV": 0.0, "form": "The guest is on a site of Ni, 0.08 Å from its centre. Empty or shared site: Si (2.4 Å from the guest). An atom of Ni (3.1 Å from the guest) stands on a site of Si."}, "B": {"energy, eV": 0.53, "form": "The guest is on a site of Ni, 0.09 Å from its centre. Empty or shared sites: Ni (2.7 Å from the guest), Si (3.4 Å from the guest). An atom of Ni (2.6 Å from the guest) stands on a site of Si. An atom of Ni (2.9 Å from the guest) lies off the sites, 2.29 Å from an atom of Si."}, "C": {"energy, eV": 0.08, "form": "The guest is on a site of Ni, 0.07 Å from its centre. Empty or shared site: Si (3.5 Å from the guest). An atom of Ni (2.6 Å from the guest) stands on a site of Si."}, "D": {"energy, eV": 0.04, "form": "The guest is on a site of Ni, 0.13 Å from its centre. Empty or shared site: Si (2.3 Å from the guest). An atom of Ni (2.5 Å from the guest) stands on a site of Si."}, "E": {"energy, eV": 0.34, "form": "The guest is on a site of Ni, 0.1 Å from its centre. Empty or shared sites: Si (2.4 Å from the guest), Si (2.4 Å from the guest), Ni (2.7 Å from the guest). An atom of Ni (2.6 Å from the guest) lies off the sites, 2.26 Å from an atom of Si. An atom of Ni (2.6 Å from the guest) lies off the sites, 2.26 Å from an atom of Si."}, "F": {"energy, eV": 0.97, "form": "The guest lies off the sites, 0.79 Å from the nearest. Empty or shared sites: Si (0.8 Å from the guest), Ni (1.7 Å from the guest), Si (3.0 Å from the guest), Si (3.5 Å from the guest). An atom of Si (2.4 Å from the guest) lies off the sites, 2.3 Å from an atom of Ni. An atom of Ni (2.6 Å from the guest) lies off the sites, 2.35 Å from an atom of Si."}, "G": {"energy, eV": 0.77, "form": "The guest is on a site of Si, 0.37 Å from its centre. Empty site: Si (3.4 Å from the guest)."}, "H": {"energy, eV": 1.08, "form": "The guest is on a site of Si, 0.42 Å from its centre. Empty or shared sites: Si (2.7 Å from the guest), Si (3.4 Å from the guest). An atom of Si (2.3 Å from the guest) lies off the sites, 2.2 Å from an atom of Ni."}, "I": {"energy, eV": 0.99, "form": "The guest is on a site of Si, 0.37 Å from its centre. Empty site: Si (2.4 Å from the guest)."}}, "hops": [{"from": "A", "to": "B", "in which": "an atom of Ni moves 1.97 Å", "top, eV": 0.68}, {"from": "B", "to": "C", "in which": "an atom of Ni moves 1.58 Å", "top, eV": 0.61}, {"from": "C", "to": "D", "in which": "an atom of Si moves 3.19 Å", "top, eV": 1.13}, {"from": "D", "to": "E", "in which": "an atom of Ni moves 1.49 Å", "top, eV": 0.46}, {"from": "E", "to": "D", "in which": "an atom of Ni moves 1.49 Å", "top, eV": 0.46}, {"from": "D", "to": "F", "in which": "the guest moves 1.62 Å and an atom of Si moves 1.22 Å", "top, eV": 1.27}, {"from": "F", "to": "G", "in which": "an atom of Ni moves 1.66 Å and an atom of Si moves 1.2 Å", "top, eV": 1.4}, {"from": "G", "to": "H", "in which": "an atom of Si moves 1.41 Å", "top, eV": 1.22}, {"from": "H", "to": "I", "in which": "an atom of Si moves 1.22 Å", "top, eV": 1.12}, {"from": "I", "to": "I", "in which": "the guest moves 2.29 Å", "top, eV": 1.07}, {"from": "I", "to": "H", "in which": "an atom of Si moves 1.22 Å", "top, eV": 1.12}, {"from": "H", "to": "G", "in which": "an atom of Si moves 1.41 Å", "top, eV": 1.22}, {"from": "G", "to": "F", "in which": "an atom of Ni moves 1.66 Å and an atom of Si moves 1.2 Å", "top, eV": 1.4}, {"from": "F", "to": "D", "in which": "the guest moves 1.62 Å and an atom of Si moves 1.22 Å", "top, eV": 1.27}, {"from": "D", "to": "C", "in which": "an atom of Si moves 3.19 Å", "top, eV": 1.13}, {"from": "C", "to": "B", "in which": "an atom of Ni moves 1.58 Å", "top, eV": 0.61}, {"from": "B", "to": "A", "in which": "an atom of Ni moves 1.97 Å", "top, eV": 0.68}]}, "notes_on_the_results": {"doubts": ["In r²SCAN the guest and a vacancy on the Si sites still repel by 0.23 eV when 4.51 Å apart. If that comes from the cell's size, that site's solution, binding and activation energies are off by up to as much.", "A host atom's hop limits the path, and atoms can take wrong sites well under its top. Cycles with two host atoms on wrong sites weren't tried, so the barrier is an upper bound.", "The host's atoms are arranged otherwise in the lowest pair than round the lone vacancy. The other methods take r²SCAN's choice for each, which may itself make their binding energies differ."]}, "run_times": ["r²SCAN relaxation of the perfect supercell, in our DFT code (96 atoms): 26 s on 16 vCPUs (AMD EPYC).", "r²SCAN single points at the full cutoff, on the fine mesh with a search for lower electronic states, and on the coarse mesh, in our DFT code, 11 runs (95 to 96 atoms): 567 to 3,912 s each on 16 vCPUs (AMD EPYC, AMD EPYC 9755, Intel Xeon).", "single points in PBEsol, RPBE, optB86b-vdW, in our DFT code, 4 runs (95 to 96 atoms): 66 to 1,611 s each on 8 vCPUs (AMD EPYC, AMD EPYC 9755, Intel Xeon).", "relaxations of a reference crystal or molecule in each functional, in our DFT code, 8 runs (1 to 8 atoms): 6 to 66 s each on 8 vCPUs (AMD EPYC).", "a search for forms and paths with the learned potential PET-MAD-S 1.6, which only proposes structures (95 atoms): 1,378 s on 8 vCPUs (Intel Xeon).", "a stretch of the search for the lowest path, which is many r²SCAN relaxations and elastic bands, in our DFT code, 7 runs (95 atoms): 2,655 to 3,282 s each on 16 vCPUs (AMD EPYC, Intel Xeon).", "a search for single sites' forms with the learned potential PET-MAD-S 1.6, which only proposes structures, 2 runs (95 to 96 atoms): 94 to 268 s each on 4 vCPUs (AMD EPYC, Intel Xeon).", "r²SCAN relaxations of one site, in our DFT code, 2 runs (95 to 96 atoms): 114 to 129 s each on 8 vCPUs (AMD EPYC, Intel Xeon)."]}